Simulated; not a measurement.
{"formula": "CuCoP2O7", "space_group": "P1", "property": "surface energy and band edges", "of": {"face": "(0 0 1)", "terminations": ["O, with O at 0.08 Å and Co at 0.50 Å beneath it as cut", "O, with O at 0.11 Å and Cu at 0.35 Å beneath it as cut"]}, "method": {"name": "r²SCAN+U (U = 2.3 eV on Co) on a slab", "program": "dft"}, "notes": ["The cut breaks 8.6 Cu–O (2.06 to 2.45 Å) and 4.3 Co–O (2.08 Å) bonds per nm², besides 4.3 Co–O (2.80 Å) contacts, for the two new faces together.", "The slab's two sides differ, so its energy and stress are their means, and any pair of numbers is in the order of the terminations.", "With a U, the d or f electrons at a face may have several states, and no other was sought.", "The slab is bare and stoichiometric. A learned potential (PET-OMat) chose its cut.", "The remaining notes are on the crystal's structure and ground state.", "r²SCAN binds monovalent Cu in oxides too weakly against divalent Cu and the metal, by about 0.1 eV for each Cu atom in our test against measurement. So it makes Cu₂O unstable against CuO and Cu, though the real one is stable.", "r²SCAN+U can choose the wrong magnetic order, or give one to a crystal that really has none.", "With a U, an order of the d orbitals can distort a crystal far more than it really does."], "caution": "Some of these results are doubtful; see the notes after them.", "structure": {"cell": {"a": 4.555, "b": 5.231, "c": 5.411, "alpha": 101.29, "beta": 100.87, "gamma": 101.12}, "sites": [["Cu", "1a", 0, 0, 0], ["Co", "1a", 0.9897, 0.6456, 0.4066], ["P", "1a", 0.4231, 0.5123, 0.895], ["P", "1a", 0.6038, 0.1, 0.4763], ["O", "1a", 0.2399, 0.6717, 0.7521], ["O", "1a", 0.243, 0.3541, 0.0467], ["O", "1a", 0.2905, 0.9322, 0.3093], ["O", "1a", 0.5323, 0.3089, 0.6952], ["O", "1a", 0.7277, 0.6955, 0.0681], ["O", "1a", 0.7874, 0.932, 0.6183], ["O", "1a", 0.7883, 0.2535, 0.3249]], "relaxed_in": "r²SCAN+U (U = 2.3 eV on Co)", "starting_structure": "a calculated one from the Materials Project", "slab": {"atoms": 88, "thickness_A": 20.6, "surface_cell": {"a": 5.23, "b": 9.11, "gamma": 78.9}}}, "values": {"mean_surface_energy_J_per_m2": null, "ionisation_energy_eV": null, "electron_affinity_eV": null}, "ground_state": {"method": "r²SCAN+U", "program": "dft", "energy_above_hull_meV_per_atom": 25, "magnetic_order": "antiferromagnetic"}, "notes_on_the_results": {"notes": ["As cut, the slab has an electric field inside, from a polar cut or from charge that passes between its sides, and it wasn't relaxed. Another termination of this face needn't have one. Such a field tilts a slab's levels, and makes its energy depend on its thickness. So its figures are unreliable, and none is given as a value.", "The remaining notes are on the crystal's structure and ground state.", "The crystal's relaxation began in space group C2 with 11 atoms in the primitive cell, and didn't keep that symmetry.", "The crystal lies 25 meV per atom above another structure of this formula, one built by analogy with a form of ZnCoP₂O₇, in space group P2_1/c.", "The crystal has moments on Cu, which has no U, and in our tests on such compounds the gap in r²SCAN+U was typically a third of HSE06's."], "on_the_method": {"known_error": "None applies, since it gives no value."}}, "run_times": {"this_property": ["The learned potential PET-OMat, first guess at the structure, which DFT may not use (22 atoms): 10 s on 4 vCPUs (AMD EPYC).", "The learned potential PET-OMat, screening and relaxations of candidate slabs, 4 runs: from 2.6 min (at most 96 atoms, 1 face) to 6.9 min (at most 96 atoms, 12 faces) on 16 vCPUs, summing to 18 min.", "r²SCAN+U single point, 13 runs (spin-polarised): from 16 s (22 atoms, 48 k-points) to 18 min (66 atoms, 110 k-points, cell with vacuum) on 16 vCPUs (AMD EPYC), summing to 67 min.", "r²SCAN+U single point (110 atoms, 60 k-points, spin-polarised, cell with vacuum): 21 min on 32 vCPUs (AMD EPYC).", "r²SCAN+U relaxation in a fixed cell, 5 runs (spin-polarised): from 43 s (22 atoms, 48 k-points, 6 steps) to 15 min (66 atoms, 49 k-points, cell with vacuum, 13 steps) on 16 vCPUs (AMD EPYC), summing to 28 min.", "r²SCAN+U single point with band energies, 2 runs (spin-polarised): 12 s (22 atoms, 36 k-points, bands at 1 k-point) and 8.0 min (66 atoms, 110 k-points, bands at 38 k-points, cell with vacuum) on 16 vCPUs (AMD EPYC).", "HSE06 single point with band energies (22 atoms, 36 k-points, bands at 5 k-points, spin-polarised): 1.7 min on 16 vCPUs (AMD EPYC).", "Together these used 44 vCPU-hours.", "These runs were for 3 cuts of its faces together."]}}